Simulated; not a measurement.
{"formula": "Ca2Rh4SnSb3", "space_group": "P-4m2", "property": "optical response and colour of a metal", "method": {"name": "r²SCAN", "program": "dft", "known_error": "In our tests on 21 metals, its reflectance near 633 nm missed the measured one by 4 percentage points in the median, but by 19 to 28 in copper, TiN and AuAl₂, and in an earlier test by 38 in VN."}, "notes": ["The spectrum is that of independent particles, without local fields or spin–orbit coupling. The free electrons' damping isn't calculated, but taken as 0.1 eV. The transitions between bands are smeared by 0.1 eV, and their lifetimes, which would smooth peaks and dips, are left out.", "A reflectance is a flat surface's at normal incidence, and the colour is that of its mirror reflection in daylight. They and ε are means over polarisations. The film is free-standing and has that mean ε, and the sunlight is AM1.5G. The sphere is far smaller than the wavelength, and a value for a range is a mean over photon energy.", "The lowest plasmon is taken as the first energy at which ε₁ rises through zero with an ε₂ under 2, or under 5 if that zero is sharp. The strongest peak of energy loss can lie far higher. Over 8 eV ε₁ often grazes zero, so the plasmon can be many eV wide, and another zero could have counted. Its energy hasn't been tested against measurement."], "values": {"unscreened_plasma_energy_of_free_electrons_eV": 3.73, "least_unscreened_plasma_energy_over_polarisations_eV": 2.64, "polarisation_of_plasmon_and_onset": "across c", "lowest_plasmon_eV": 15.42, "interband_onset_eV": null, "reflectance_percent": {"450 nm": 39, "550 nm": 48, "633 nm": 57, "650 nm": 58}, "permittivity_at_633_nm": {"ε1": -5.1, "ε2": 11}, "interband_ε2": {"0.5 eV": 65, "0.75 eV": 51, "1 eV": 37, "1.25 eV": 24, "1.5 eV": 19, "2 eV": 10, "3 eV": 7.2, "5 eV": 6.5}, "plasmonic_quality_−ε1/ε2_at_633_nm": 0.48, "colour_CIELAB": {"L*": 76, "a*": 2, "b*": 12, "C*": 12}, "sunlight_absorbed_by_an_opaque_piece_percent": 41, "daylight_through_a_10_nm_film_percent": 41, "width_of_hyperbolic_range_eV": 0.0, "absorption_of_a_small_sphere_in_water_um2_per_um3": {"400 to 700 nm": 27, "700 to 1350 nm": 6.1}, "mean_interband_ε2_from_800_to_2500_nm": 37}, "structure": {"cell": {"a": 4.4, "c": 10.888}, "sites": [["Ca", "2g", 0, 0.5, 0.2475], ["Rh", "1a", 0, 0, 0], ["Rh", "1b", 0.5, 0.5, 0], ["Rh", "2g", 0, 0.5, 0.6326], ["Sn", "1c", 0.5, 0.5, 0.5], ["Sb", "1d", 0, 0, 0.5], ["Sb", "2g", 0, 0.5, 0.8677]], "relaxed_in": "r²SCAN", "starting_structure": "a calculated one from the Alexandria database"}, "ground_state": {"method": "r²SCAN", "program": "dft", "energy_above_hull_meV_per_atom": 40, "magnetic_order": "none"}, "notes_on_the_results": {"notes": ["The free electrons' plasma energy is 3.73 eV (4.2 across c and 2.6 along c). The plasmon is given for light polarised across c, where the crystal conducts best. That polarisation's ε₁ first rises through zero at 2.73 eV, but with an ε₂ of 7.3 that is too damped to count as a plasmon. The lowest zero that is sharp, or has little loss, is the plasmon at 15.42 eV.", "Up to 8 eV, the mean ε₂ of the transitions between bands has a local peak of 8.3 at 5.6 eV. For light polarised across c, the ε₂ of the transitions between bands is already over 1 at 0.3 eV, the lowest energy that is looked at, so no onset is given. A clear window, in which it stays under 1 just above the plasmon, is looked for only where the plasmon lies under 5 eV.", "At 633 nm, by axis, ε is −3.0 + 12i across c and −9.3 + 8.3i along c. Depending on the polarisation, it reflects 51% across c and 69% along c, a contrast of 18 points.", "The absorption of a small sphere of it in water has no strong, clear peak between 0.5 and 5 eV. The sphere's plasmon needs ε₁ near −3.5 and a small ε₂.", "From 6.10 eV to 6.94 eV, ε₁ is negative for one polarisation and positive for another, and that is the widest of several such stretches. But to count as hyperbolic it has to be larger in size than ε₂ in both, and no such range is 0.05 eV wide. Within that stretch it comes nearest at 6.21 eV, where ε is −0.46 + 7.1i across c and 0.38 + 5.8i along c."]}, "run_times": {"this_property": ["r²SCAN single point with independent-particle optics (10 atoms, 294 k-points, 147-point k-mesh for the optics, 167 bands, k·p interpolation between the k-points): 2.3 min on 4 vCPUs (AMD EPYC)."]}}